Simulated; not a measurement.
{"formula": "TlSe", "space_group": "I4/mcm", "property": "the gap in a hybrid that is tuned to an exact condition in this crystal", "method": {"name": "an optimally tuned hybrid, starting from the crystal as relaxed in r²SCAN+rVV10", "program": "Our DFT code; Quantum ESPRESSO 7.5 and the patched development version 8.0dev_s227 for the tuning; Wannier90 4.0.3", "run_in": "an optimally tuned hybrid", "in_general": "It is a PBE-based variant of Wing et al.'s hybrid (arXiv:2012.03278). Exact exchange has a share 1/ε∞ at long range. At short range it is tuned until removing an electron from a valence Wannier function costs its level's depth. Elements beyond Ni bring spin–orbit coupling. On 16 simple solids' measured cells, ours missed measured gaps by 0.13 eV on average, 0.4 at worst, allowing for omitted zero-point motion. Quantum ESPRESSO gives the energies, Wannier90 the function, pydefect the images' term and our DFT code the bands. Our own scripts find the share and the function's level and spread, and take spin–orbit coupling and off-mesh edges from a simpler hybrid."}, "notes": ["The crystal as relaxed in r²SCAN+rVV10 was calculated, with no atom moved, in a hybrid based on PBE whose share of exact exchange changes smoothly with the distance between electrons, from one value to another, and is half-way at 1.3 Å. That distance, set by a range parameter of 0.2 per bohr, is held fixed. Quantum ESPRESSO and Wannier90 tuned the share, and our DFT code gave the bands.", "None of the solids behind this hybrid's stated error has an element beyond Ba, so its error here may be larger."], "caution": "Some of these results are doubtful; see the notes after them.", "values": {"band_gap_by_the_optimally_tuned_hybrid_in_eV": null, "excess_of_the_least_direct_gap_over_the_band_gap_by_the_optimally_tuned_hybrid_in_eV": null, "tuned_share_of_exact_exchange_at_short_range_in_%": 21.9, "spread_of_the_Wannier_function_that_it's_tuned_on_in_Å²": 3.4}, "structure": {"cell": {"a": 8.023, "c": 7.027}, "sites": [["Tl", "4a", 0, 0, 0.25], ["Tl", "4b", 0, 0.5, 0.25], ["Se", "8h", 0.1802, 0.6802, 0]], "relaxed_in": "r²SCAN+rVV10", "starting_structure": "a measured one from the Crystallography Open Database"}, "notes_on_the_results": {"notes": ["At long range the share is 9.3%, the inverse of the electronic permittivity, which by perturbation theory in r²SCAN is 10.7, the mean of the principal values 10.0, 10.0 and 12.1.", "The share at short range was tuned on a Wannier function of the topmost isolated valence bands (3.5 per formula unit). Of the functions nearest to Se, which make up 70% of the levels near the valence top, it had the highest mean level in a first trial. Its centre is at Se, and its spread is 3.40 Å². The functions nearest to Tl make up 30%, and tuning on one of them could move the gap by a few tenths of an eV or more.", "In exact theory, taking an electron out of the highest filled level costs just that level's depth. A solid's bands are too spread out to show whether a hybrid obeys this, so it is asked of the function. In a cell of 32 atoms, with 0.20 eV added for the hole's periodic images, taking the electron out cost 0.03 eV more than the depth at a share of 20%, and 0.04 eV less than the depth at a share of 24%. A straight line through those gives the tuned share, 21.9%. An error of a tenth in the images' term would move that by 1.1 points.", "Band gap in the tuned hybrid, without spin–orbit coupling: 0.49 eV, indirect, from the zone-boundary point k = (1, 0, 0) to a point near k = (0.5, 0.5, 0.26). The least direct gap is 1.09 eV, at a point near k = (0, 0, 0.86). Here k is in the reciprocal axes of the conventional cell.", "The gap with the coupling isn't given. The coupling leaves r²SCAN with a gap of only 0.13 eV, so this calculation can't rule out that it inverts the bands, which this hybrid would misjudge."]}, "run_times": {"this_calculation": ["Our DFT code, r²SCAN DFPT permittivity and Born charges with their ground state (8 atoms, 5×5×5 k-mesh, 6×6×6 k-mesh for the field's response in a reduced basis): 2.1 min on 16 vCPUs (AMD EPYC).", "pydefect, image-charge correction: 2 s on 4 vCPUs (AMD EPYC).", "Our DFT code, PBE-based global hybrid single point (8 atoms, 4×4×4 k-mesh): 15 s on 16 vCPUs (AMD EPYC).", "Our DFT code, PBE-based global hybrid single point with band energies (8 atoms, 4×4×4 k-mesh, bands at 3 k-points): 33 s on 16 vCPUs (AMD EPYC).", "Our DFT code, range-separated hybrid single point (8 atoms, 4×4×4 k-mesh): 19 s on 16 vCPUs (AMD EPYC).", "Our DFT code, r²SCAN+SOC single point with band energies (8 atoms, 45 k-points, with a search for the band edges over many further k-points): 2.2 min on 16 vCPUs (AMD EPYC)."]}}